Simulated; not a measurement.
{"formula": "V5O9", "space_group": "P-1", "property": "relaxed structure and ground state", "method": {"name": "PBEsol", "program": "dft", "in_general": "The crystal is relaxed with density functional theory in a plane-wave PAW code, using PBEsol, a GGA functional, with spin. DFT starts from a learned potential's guess (PET-MAD or PET-OMat) where that lies near the starting structure, and from the starting structure too where the guess goes far. A few collinear magnetic orders are tried wherever a moment survives, and the relaxation keeps the starting symmetry unless such an order lowers it. All this is at 0 K, for perfectly ordered crystals, without zero-point energy, spin–orbit coupling, a Hubbard U or long-range dispersion forces.", "caveats": ["The ground state's runs didn't search the filling of the open d or f shell, so a state of lower energy, perhaps with a gap, may have been missed."]}, "structure": {"cell": {"a": 5.44, "b": 6.976, "c": 8.3, "alpha": 69.15, "beta": 75.27, "gamma": 70.69}, "sites": [["V", "1a", 0, 0, 0], ["V", "1c", 0, 0.5, 0], ["V", "2i", 0.2849, 0.1715, 0.5799], ["V", "2i", 0.2809, 0.6747, 0.5746], ["V", "2i", 0.3412, 0.6658, 0.2051], ["V", "2i", 0.3438, 0.1616, 0.2057], ["O", "2i", 0.027, 0.6864, 0.7596], ["O", "2i", 0.0632, 0.7045, 0.4192], ["O", "2i", 0.0878, 0.6933, 0.0783], ["O", "2i", 0.2591, 0.9657, 0.1387], ["O", "2i", 0.2845, 0.99, 0.801], ["O", "2i", 0.3094, 0.9706, 0.4592], ["O", "2i", 0.375, 0.3491, 0.9776], ["O", "2i", 0.4089, 0.351, 0.3223], ["O", "2i", 0.4139, 0.3666, 0.6343]], "relaxed_in": "PBEsol", "starting_structure": "a measured one from the Crystallography Open Database", "before_relaxation": {"space_group": "P-1", "cell": {"a": 5.472, "b": 7.002, "c": 8.352, "alpha": 69.5, "beta": 75.09, "gamma": 71.01}, "sites": [["V", "1a", 0, 0, 0], ["V", "1c", 0, 0.5, 0], ["V", "2i", 0.2776, 0.1763, 0.5753], ["V", "2i", 0.2829, 0.6731, 0.5795], ["V", "2i", 0.3466, 0.6634, 0.203], ["V", "2i", 0.35, 0.1549, 0.208], ["O", "2i", 0.0272, 0.6879, 0.7593], ["O", "2i", 0.063, 0.7005, 0.4184], ["O", "2i", 0.085, 0.6939, 0.0793], ["O", "2i", 0.2566, 0.9657, 0.1373], ["O", "2i", 0.2822, 0.9892, 0.8004], ["O", "2i", 0.3109, 0.9667, 0.4596], ["O", "2i", 0.3743, 0.3509, 0.977], ["O", "2i", 0.4056, 0.3499, 0.3226], ["O", "2i", 0.4173, 0.3655, 0.6333]]}}, "values": {"volume_Å3_per_atom": 9.8, "density_g_per_cm3": 4.83, "formation_energy_eV_per_atom": -2.419, "band_gap_eV": 0.0, "magnetic_order": "ferromagnetic", "net_spin_moment_μB_per_formula_unit": 7.0, "largest_atomic_spin_moment_μB": 1.18}, "measured": ["Measured at an unlisted temperature: a = 5.472 Å, b = 7.002 Å, c = 8.352 Å, α = 69.50°, β = 75.09° and γ = 71.01° (Journal of Solid State Chemistry, 1991; COD 1008536). The relaxed volume is 1.9% smaller. In the measured cell, the relaxed fractional coordinates put every atom within 0.06 Å of its measured place."], "notes_on_the_results": {"notes": ["Relaxed V₅O₉: space group P-1, 28 atoms in the primitive cell, 9.80 Å³ per atom, 4.83 g/cm³", "Neighbours: V1, V2, V3, V4, V5 and V6 have 6 O at 1.79 to 2.13 Å [VO₆ octahedron, uneven bonds, angles 77 to 106°]. O1, O2, O3, O4, O5 and O7 have 3 V at 1.79 to 2.05 Å. O6 and O9 have 4 V at 1.94 to 2.10 Å. O8 has 4 V (2 at 2.01, 1 at 2.05 and 1 at 2.13 Å). The shortest V–V distance is 2.74 Å.", "Formation energy: −2.419 eV per atom, from bcc V (space group Im-3m) and O₂ molecules.", "Magnetism: ferromagnetic, with a net moment of 7.00 μB per formula unit (μ₀M = 0.594 T). The moments within atomic spheres, whose radii are about 0.4 of each atom's shortest bond and so grow with it, are V1 1.15, V2 1.18, V3 0.96, V4 1.03, V5 1.05, V6 1.12, O1 −0.07, O2 −0.06, O3 −0.04, O4 −0.07, O5 −0.05, O7 −0.05 μB.", "This is the lowest state found from 46 collinear starts. On the structure relaxed from parallel spins, rougher runs with fewer k-points give the states these energies in meV per V, by the share of pairs that are opposed: parallel, 0; all of V3–V4 at 2.74 Å, none of V1–V5 at 2.77 Å, none of V3–V6 at 2.90 Å, none of V4–V5 at 2.97 Å, none of V2–V4 at 3.42 Å, none of V4–V6 at 3.46 Å and none of V1–V6 at 3.47 Å, +23; none of V3–V4 at 2.74 Å, none of V1–V5 at 2.77 Å, all of V3–V6 at 2.90 Å, none of V4–V5 at 2.97 Å, none of V2–V4 at 3.42 Å, none of V4–V6 at 3.46 Å and none of V1–V6 at 3.47 Å, +31. With each relaxed and with the full k-points, the best other state lies 19.2 meV per V higher. The list leaves out further states, from +37 up.", "Band gap (PBEsol): none, so it is a metal. The density of states at the Fermi level, averaged over about 0.1 eV, is 0.48 per eV per atom. Its spin polarisation is 97%, in favour of the majority spin. It is on the verge of being a half-metal, and isn't counted as one: the minority spin has a gap of 2.63 eV, with the Fermi level within 0.05 eV of its upper edge."]}, "run_times": {"this_calculation": ["The learned potential PET-OMat, first guess at the structure, which DFT may not use (28 atoms): 11 s on 4 vCPUs (AMD EPYC).", "PBEsol single point, 30 runs: from 9 s (28 atoms, 90 k-points, spin-polarised, light settings) to 3.4 min (56 atoms, 189 k-points, spin-polarised) on 16 vCPUs, summing to 19 min.", "PBEsol relaxation, 5 runs (spin-polarised): from 38 s (28 atoms, 140 k-points, 7 steps) to 3.8 min (56 atoms, 80 k-points, 9 steps) on 16 vCPUs (AMD EPYC), summing to 9.8 min.", "PBEsol single point, 23 runs (spin-polarised, light settings): from 40 s to 9.9 min (both of those: 28 atoms, 80 k-points) on 16 vCPUs, summing to 80 min.", "PBEsol single point, 3 runs (56 atoms, 48 k-points, spin-polarised, light settings): 5.0 to 8.0 min each on 32 vCPUs (AMD EPYC), summing to 19 min.", "PBEsol single point, with its SCF unconverged, 2 runs (56 atoms, 48 k-points, spin-polarised, light settings): 3.0 to 13 min each on 16 vCPUs.", "PBEsol single point with band energies, 4 runs (28 atoms, 378 k-points, spin-polarised): from 51 s (bands at 52 k-points) to 2.0 min (bands at 227 k-points) on 16 vCPUs (AMD EPYC), summing to 5.0 min.", "Together these used 45 vCPU-hours."]}}